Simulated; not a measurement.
{"formula": "Ba3Mn2S6", "space_group": "I4/mmm", "property": "magnetic ground state among collinear orders", "method": {"name": "r²SCAN+rVV10", "program": "dft", "known_error": "On metals of V to Ni other than oxides and halides in our tests, it told rightly whether a magnet has a net moment or is an antiferromagnet in 82 of 96, made strong magnets' net moments 14% too large on average, and gave moments to 13 of 22 that have no magnetic order. Its competing phases and elements may have used one too. Put on one zero, their energies agreed within 0.13 meV per atom in nine of ten, but about one magnetic run in fifty ended in another state."}, "notes": ["The moments are spins alone, and a site's is that within a sphere whose radius is about 0.4 of its atom's shortest bond.", "A label such as S1 counts that element's sites, in the structure's order.", "Without a U, r²SCAN+rVV10 can turn an insulating sulfide or selenide with moments into a metal, as r²SCAN did GaV₄S₈ in our tests, though most such metals had no gap in HSE06 either.", "r²SCAN+rVV10 can give a metal moments that are too large, or that the real one lacks, and can choose the wrong order."], "caution": "Some of these results are doubtful; see the notes after them.", "structure": {"cell": {"a": 4.688, "c": 25.174}, "sites": [["Ba", "2a", 0, 0, 0], ["Ba", "4e", 0, 0, 0.1776], ["Mn", "4e", 0, 0, 0.3942], ["S", "4e", 0, 0, 0.3023], ["S", "8g", 0, 0.5, 0.0848]], "relaxed_in": "r²SCAN+rVV10", "starting_structure": "a calculated one from the Alexandria database"}, "values": {"magnetic_order": "antiferromagnetic", "kind_of_order_is_decided_in_this_method": false, "net_moment_μB_per_formula_unit": 0.0, "site_moments_μB": {"Mn": [3.67, -3.67], "S1": [0.03, -0.03], "S2": [0.04, -0.04]}, "list_of_orders": [{"order": "the ground state's order (spins opposed in none of the Mn–Mn pairs at 4.69 Å, all at 5.33 Å and none at 7.98 Å)", "energy_meV_per_magnetic_atom": -0.8}, {"order": "parallel spins", "energy_meV_per_magnetic_atom": 0}, {"order": "spins opposed in none of the Mn–Mn pairs at 4.69 Å, none at 5.33 Å and all at 7.98 Å", "energy_meV_per_magnetic_atom": 25}, {"order": "spins opposed in none of the Mn–Mn pairs at 4.69 Å, all at 5.33 Å and all at 7.98 Å", "energy_meV_per_magnetic_atom": 28}, {"order": "spins opposed in all of the Mn–Mn pairs at 4.69 Å, all at 5.33 Å and half at 7.98 Å", "energy_meV_per_magnetic_atom": 198}]}, "ground_state": {"method": "r²SCAN+rVV10", "program": "dft", "energy_above_hull_meV_per_atom": 34}, "notes_on_the_results": {"notes": ["By their coarse meshes of k-points, the list's energies can be several meV off.", "The magnetic order is undecided, since the lowest states are too close to rank with confidence. One of them has a net moment of 8.2 μB per formula unit, and the values are for another. Spins are parallel out to 4.69 Å, and opposed in all of the Mn–Mn pairs at 5.33 Å and in none at 6.63 Å. The spins form (001) layers 5.3 to 7.3 Å apart, two up and two down. The pairs that S bridges at over 140° are Mn–S–Mn at 4.69 Å (155°), all parallel.", "This is the lowest state found from nine collinear starts. The list's distances and energies, per Mn, are from rougher runs with fewer k-points, on the structure relaxed from parallel spins. With the full k-points, and relaxed only where that promised a gain, this state lies 0.6 meV per Mn below parallel spins. Relaxing this order promised next to no gain, so its structure is the one to which the parallel start relaxed. The list leaves out further states, from +62 up."]}}